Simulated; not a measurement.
{"material": "amorphous SiO₂/largely crystalline HfO₂ with an oxide layer of 75% Zr and 25% Lu", "family": "dipole layers between amorphous silica and largely crystalline hafnia", "design": {"dopant": "Zr", "codopant": "Lu", "share": 25}, "added_cations_1e14_per_cm2": {"Lu": 1.81, "Zr": 5.44}, "method": "Learned potentials made this structure. NEP89 quenched the two films, and PET-MAD relaxed them, and then, with every mass set to 25 u, melted the middle of the stack at 5000 K, held it at 3200 K for 4.5 ps, cooled it to 1400 K in 9 ps and then to 100 K, and relaxed it. r²SCAN at 500 eV (PAW, Γ point, dipole correction) then relaxed it for up to 12 steps, towards 0.12 eV/Å. Atoms tagged 0 stayed where the potentials put them, and those tagged 2 moved as one body. The undoped stacks' and crystalline oxides' values were calculated beforehand in the DFT code, with the same PAW files. A threshold shift is the vacuum step of a blank, which is the same stack with a layer of HfO₂, less this stack's.", "check_against_measurements": "This method missed its check: for six elements, differences between mean shifts were 0.32 V off, where 0.25 was allowed and predicting no change gives 0.44. That supports a large change's direction, and not its size. The other quantities are unchecked. No measured shift was compared for Lu. No measured shift was compared for Zr.", "limits": "There is no silicon channel, gate metal or fixed charge, and the layer was put at the interface by hand. The potentials have no explicit long-range electrostatics. PET-MAD's energies favour large dipoles more than r²SCAN's do, so it probably exaggerates differences between layers. The slab's free faces can set its gap. The melt's height is fixed by an assumed volume for each oxide, which the added thickness mostly repeats.", "note": "This is one small glass. Its step scatters from glass to glass by 0.6 to 1.2 V, depending on the layer, so only the mean of many is a prediction. A state's shares are as the DFT code divides it among the atoms, and another division would give other shares.", "zero_of_the_shifts": "The blank only adds HfO₂ to HfO₂, which should shift nothing, yet its vacuum step lies 0.26 ± 0.05 V from that of the stack with no layer, for an unknown cause. So the zero of these shifts is unsure by about that much, and those from the blank were mostly more negative than the measured ones. This layer's mean shift is negative from the blank and positive from the stack with no layer, so the calculation doesn't show which way it moves a threshold.", "threshold_shift_of_all_cells_V": {"mean": -0.093, "standard_error": 0.061, "cells": 127, "mean_from_the_stack_with_no_layer": 0.165}, "r2SCAN": {"vacuum_step_hafnia_less_silica_eV": -1.646, "slab_gap_eV": 3.889, "highest_filled_state_shares": {"O": 0.94, "Si": 0.0, "Hf": 0.01, "Zr": 0.02, "Lu": 0.02}, "lowest_empty_state_shares": {"O": 0.37, "Si": 0.0, "Hf": 0.36, "Zr": 0.26, "Lu": 0.01}, "threshold_shift_V": 0.006, "largest_force_left_eV_per_angstrom": 0.069, "dopants": {"Lu": {"effective_coordination_number": 4.91, "oxygen_bond_angstrom": 2.228, "share_of_its_oxygens_on_Si": 0.2, "share_of_its_oxygens_on_Hf": 0.6}, "Zr": {"effective_coordination_number": 4.77, "oxygen_bond_angstrom": 2.048, "share_of_its_oxygens_on_Si": 0.22, "share_of_its_oxygens_on_Hf": 0.74}}, "Si_O_Si_bridges": 43, "oxygens_on_one_Si": 10, "O_O_bonds": 0}, "HSE06_on_that_structure": {"vacuum_step_hafnia_less_silica_eV": -1.764, "slab_gap_eV": 4.964}, "structure_from_the_learned_potentials": {"cell_angstrom": [10.5, 10.5, 29.0], "elements": "O O Si O Si O Si O O O O Si O Si O O Si O O O O O O Si O O O O Si O O O Si Si Si O O Si O O Si O Si O O Si Si O O Si O Si Si O Si Si O O O O O O O O O O O Si O O Si Si O O Hf Hf O O O Hf Hf O O O O Hf Hf O Hf O Hf Hf O O O O O O O Hf Hf O O O O O O O O O Hf Hf O O O Hf Hf O O Hf O Hf O O O O Hf O Hf Hf O Hf Hf O O O O O Hf O Hf O O O O O O O O O Zr O O O Lu Lu O O O O O Zr Zr Zr Zr Zr O", "tags": "00001100111011010101000000110000100001011011001110101111010001100100101011122122111212212221211121221111211112211212122221222111222112221212122111111111111111111111111", "positions_angstrom": [[2.664, 7.051, 7.406], [5.564, 3.476, 7.877], [6.219, 0.589, 6.907], [2.446, 10.055, 8.817], [4.688, 0.671, 16.582], [8.851, 1.546, 10.121], [6.163, 3.412, 6.376], [1.375, 8.033, 5.373], [5.818, 0.202, 12.524], [6.656, 6.509, 9.974], [10.4, 9.629, 10.061], [8.824, 4.387, 7.194], [1.826, 1.39, 14.862], [3.712, 2.716, 11.634], [7.292, 1.156, 8.019], [0.047, 8.069, 12.285], [5.41, 6.345, 5.883], [4.107, 7.171, 9.706], [6.736, 7.254, 5.574], [3.085, 6.843, 14.304], [0.376, 8.959, 7.624], [8.032, 5.595, 7.874], [9.531, 3.603, 8.435], [0.558, 3.048, 8.457], [3.46, 4.846, 8.455], [6.916, 9.828, 6.172], [6.106, 10.388, 16.509], [7.286, 9.942, 10.375], [0.179, 8.973, 6.026], [4.008, 6.889, 5.189], [3.392, 2.081, 8.477], [5.607, 4.732, 5.559], [0.925, 3.647, 11.547], [7.649, 8.38, 6.364], [3.836, 6.4, 8.332], [9.908, 4.815, 6.054], [5.872, 1.86, 5.91], [6.258, 1.711, 12.059], [5.21, 6.528, 7.481], [1.267, 7.728, 9.848], [8.916, 2.457, 11.461], [7.77, 8.082, 7.975], [5.298, 6.938, 10.783], [9.139, 7.154, 10.054], [9.162, 8.438, 5.727], [3.307, 0.58, 7.855], [7.923, 6.816, 8.99], [5.08, 2.693, 12.611], [10.436, 2.433, 12.045], [0.934, 4.253, 5.948], [0.382, 5.053, 12.126], [4.21, 3.451, 8.741], [7.444, 0.914, 9.637], [4.871, 1.818, 17.792], [1.113, 9.165, 9.032], [6.693, 9.458, 11.843], [0.987, 2.714, 5.327], [4.301, 3.436, 10.34], [1.383, 4.032, 7.478], [1.86, 5.415, 5.315], [4.829, 0.07, 7.603], [1.116, 3.299, 9.952], [6.277, 1.76, 10.424], [2.594, 0.757, 6.4], [7.766, 3.491, 6.395], [7.794, 1.888, 12.548], [0.278, 0.039, 5.519], [2.464, 6.873, 5.786], [5.605, 8.313, 11.578], [0.528, 1.597, 7.708], [10.359, 8.085, 10.694], [1.073, 1.298, 6.178], [0.51, 8.075, 15.204], [3.448, 10.139, 16.861], [9.023, 5.378, 19.564], [2.538, 8.666, 23.39], [1.068, 8.669, 21.997], [3.539, 9.364, 14.27], [9.038, 8.677, 21.79], [2.54, 1.664, 23.39], [5.976, 8.628, 19.411], [7.759, 6.863, 18.986], [5.438, 5.055, 18.003], [1.392, 10.418, 23.811], [0.098, 8.568, 17.864], [2.539, 5.162, 23.388], [10.456, 3.416, 22.275], [7.72, 4.872, 16.882], [7.792, 5.168, 23.375], [3.837, 6.915, 23.76], [5.202, 6.917, 22.285], [0.725, 6.914, 16.826], [3.836, 10.415, 23.765], [9.762, 0.856, 17.986], [10.096, 10.441, 20.241], [2.816, 3.666, 17.128], [9.039, 1.667, 21.792], [5.384, 6.837, 15.444], [1.071, 5.165, 21.992], [5.2, 10.416, 22.287], [9.485, 8.692, 19.489], [4.548, 1.509, 15.213], [5.02, 10.312, 20.048], [5.34, 8.033, 17.701], [3.784, 8.67, 21.804], [7.746, 9.426, 18.757], [10.224, 6.922, 20.175], [0.396, 2.739, 16.762], [2.581, 7.208, 17.08], [6.314, 8.668, 21.991], [5.203, 3.416, 22.284], [7.964, 0.355, 17.04], [10.309, 3.404, 20.01], [6.316, 1.665, 21.998], [4.906, 3.353, 20.065], [10.457, 6.917, 22.273], [3.823, 8.1, 15.821], [9.089, 6.92, 23.743], [6.646, 10.414, 23.809], [7.791, 8.668, 23.376], [9.042, 5.169, 21.79], [6.734, 6.649, 16.954], [1.392, 3.417, 23.811], [9.087, 10.419, 23.753], [3.788, 1.663, 21.804], [9.315, 10.297, 15.584], [9.363, 3.909, 16.136], [8.461, 3.984, 11.234], [7.794, 1.666, 23.38], [10.454, 10.419, 22.277], [3.836, 3.412, 23.76], [1.356, 3.582, 18.499], [4.025, 1.566, 19.649], [6.316, 5.168, 21.99], [6.647, 3.42, 23.806], [1.394, 6.914, 23.806], [5.11, 6.951, 20.188], [9.087, 3.418, 23.746], [4.746, 5.638, 13.833], [3.788, 5.163, 21.804], [4.209, 5.248, 19.586], [1.07, 1.668, 21.995], [6.648, 6.918, 23.804], [0.791, 5.162, 15.45], [2.318, 5.115, 19.298], [7.282, 1.438, 18.821], [9.299, 6.534, 13.951], [3.219, 1.189, 11.801], [7.819, 3.756, 19.448], [2.435, 3.57, 12.194], [8.47, 4.984, 12.994], [7.912, 2.388, 16.559], [2.187, 1.874, 19.178], [3.695, 4.133, 14.457], [0.701, 0.266, 16.485], [1.036, 6.59, 13.517], [8.025, 7.839, 16.051], [7.805, 9.016, 12.919], [10.25, 5.21, 17.892], [4.745, 5.906, 11.875], [6.698, 5.17, 13.73], [2.124, 3.468, 15.374], [9.053, 1.722, 19.673], [9.019, 8.465, 14.429], [6.596, 3.289, 17.945], [3.454, 0.682, 13.771], [9.202, 3.686, 14.264]]}, "structure_after_r2SCAN": {"cell_angstrom": [10.5, 10.5, 29.0], "elements": "O O Si O Si O Si O O O O Si O Si O O Si O O O O O O Si O O O O Si O O O Si Si Si O O Si O O Si O Si O O Si Si O O Si O Si Si O Si Si O O O O O O O O O O O Si O O Si Si O O Hf Hf O O O Hf Hf O O O O Hf Hf O Hf O Hf Hf O O O O O O O Hf Hf O O O O O O O O O Hf Hf O O O Hf Hf O O Hf O Hf O O O O Hf O Hf Hf O Hf Hf O O O O O Hf O Hf O O O O O O O O O Zr O O O Lu Lu O O O O O Zr Zr Zr Zr Zr O", "tags": "00001100111011010101000000110000100001011011001110101111010001100100101011122122111212212221211121221111211112211212122221222111222112221212122111111111111111111111111", "positions_angstrom": [[2.664, 7.051, 7.406], [5.564, 3.476, 7.877], [6.219, 0.589, 6.907], [2.446, 10.055, 8.817], [4.997, 0.599, 16.391], [8.922, 1.466, 10.088], [6.163, 3.412, 6.376], [1.375, 8.033, 5.373], [5.95, 0.127, 12.506], [6.672, 6.49, 9.941], [10.435, 9.593, 10.087], [8.824, 4.387, 7.194], [2.127, 1.279, 14.622], [3.797, 2.622, 11.572], [7.292, 1.156, 8.019], [0.111, 7.972, 12.26], [5.41, 6.345, 5.883], [4.12, 7.207, 9.686], [6.736, 7.254, 5.574], [3.326, 6.778, 14.248], [0.376, 8.959, 7.624], [8.032, 5.595, 7.874], [9.531, 3.603, 8.435], [0.558, 3.048, 8.457], [3.46, 4.846, 8.455], [6.916, 9.828, 6.172], [6.414, 10.32, 16.276], [7.333, 9.882, 10.328], [0.179, 8.973, 6.026], [4.008, 6.889, 5.189], [3.392, 2.081, 8.477], [5.607, 4.732, 5.559], [1.016, 3.539, 11.526], [7.649, 8.38, 6.364], [3.836, 6.4, 8.332], [9.908, 4.815, 6.054], [5.872, 1.86, 5.91], [6.366, 1.646, 12.03], [5.21, 6.528, 7.481], [1.283, 7.691, 9.804], [9.015, 2.38, 11.426], [7.77, 8.082, 7.975], [5.32, 6.92, 10.741], [9.152, 7.123, 10.054], [9.162, 8.438, 5.727], [3.307, 0.58, 7.855], [7.934, 6.812, 8.974], [5.145, 2.567, 12.568], [10.536, 2.321, 12.004], [0.934, 4.253, 5.948], [0.517, 4.981, 12.05], [4.21, 3.451, 8.741], [7.501, 0.863, 9.611], [5.21, 1.729, 17.6], [1.127, 9.15, 9.023], [6.801, 9.371, 11.804], [0.987, 2.714, 5.327], [4.357, 3.442, 10.334], [1.383, 4.032, 7.478], [1.86, 5.415, 5.315], [4.829, 0.07, 7.603], [1.183, 3.249, 9.929], [6.351, 1.715, 10.408], [2.594, 0.757, 6.4], [7.766, 3.491, 6.395], [7.894, 1.823, 12.512], [0.278, 0.039, 5.519], [2.464, 6.873, 5.786], [5.672, 8.254, 11.587], [0.528, 1.597, 7.708], [10.394, 8.035, 10.668], [1.073, 1.298, 6.178], [0.83, 7.991, 15.056], [3.773, 10.067, 16.74], [9.365, 5.226, 19.346], [2.878, 8.49, 23.179], [1.408, 8.493, 21.785], [3.87, 9.254, 14.17], [9.379, 8.502, 21.578], [2.88, 1.488, 23.178], [6.324, 8.476, 19.262], [8.107, 6.77, 18.837], [5.769, 4.929, 17.8], [1.733, 10.242, 23.599], [0.357, 8.373, 17.69], [2.879, 4.986, 23.176], [10.796, 3.24, 22.063], [8.076, 4.812, 16.722], [8.133, 4.992, 23.163], [4.177, 6.739, 23.548], [5.542, 6.741, 22.073], [1.054, 6.793, 16.653], [4.176, 10.24, 23.554], [10.079, 0.738, 17.782], [10.412, 10.269, 20.031], [3.128, 3.49, 16.901], [9.379, 1.491, 21.581], [5.675, 6.778, 15.315], [1.411, 4.989, 21.78], [5.54, 10.241, 22.075], [9.781, 8.512, 19.308], [4.789, 1.43, 15.033], [5.372, 10.162, 19.86], [5.658, 7.95, 17.549], [4.125, 8.495, 21.593], [8.064, 9.31, 18.565], [10.565, 6.74, 19.979], [0.712, 2.6, 16.505], [2.886, 7.134, 16.994], [6.654, 8.492, 21.779], [5.543, 3.24, 22.072], [8.277, 0.19, 16.852], [10.654, 3.24, 19.798], [6.657, 1.489, 21.786], [5.255, 3.191, 19.857], [10.798, 6.741, 22.061], [4.135, 8.041, 15.761], [9.43, 6.744, 23.531], [6.986, 10.239, 23.597], [8.132, 8.492, 23.164], [9.382, 4.993, 21.578], [7.054, 6.572, 16.771], [1.732, 3.241, 23.599], [9.428, 10.244, 23.541], [4.129, 1.488, 21.592], [9.646, 10.218, 15.363], [9.661, 3.799, 15.929], [8.612, 3.908, 11.16], [8.134, 1.49, 23.169], [10.794, 10.244, 22.066], [4.177, 3.236, 23.548], [1.691, 3.414, 18.273], [4.362, 1.403, 19.438], [6.657, 4.992, 21.778], [6.987, 3.244, 23.594], [1.735, 6.738, 23.594], [5.456, 6.772, 19.989], [9.427, 3.242, 23.534], [4.971, 5.624, 13.724], [4.128, 4.987, 21.592], [4.545, 5.079, 19.386], [1.41, 1.492, 21.784], [6.988, 6.743, 23.592], [1.118, 5.034, 15.223], [2.661, 4.919, 19.09], [7.602, 1.296, 18.603], [9.576, 6.42, 14.021], [3.365, 1.075, 11.612], [8.169, 3.602, 19.256], [2.505, 3.408, 12.227], [8.717, 5.016, 12.851], [8.246, 2.282, 16.381], [2.532, 1.721, 18.963], [4.042, 4.074, 14.352], [1.02, 0.248, 16.244], [1.308, 6.493, 13.435], [8.267, 7.871, 15.91], [7.952, 8.902, 12.819], [10.6, 5.06, 17.684], [4.759, 5.842, 11.774], [6.925, 5.231, 13.499], [2.442, 3.339, 15.136], [9.37, 1.572, 19.468], [9.312, 8.403, 14.259], [6.934, 3.168, 17.747], [3.765, 0.532, 13.57], [9.341, 3.63, 14.076]]}, "run_times": ["melt and quench of 2 cells with the learned potential PET-MAD, 64 runs (167 atoms): 2,313 to 8,141 s each on 4 vCPUs (AMD EPYC, Intel Xeon).", "r²SCAN relaxation, 128 runs (167 atoms): 123 to 738 s each on 16 vCPUs (AMD EPYC, Intel Xeon).", "HSE06 single point, 4 runs (167 atoms): 659 to 696 s each on 16 vCPUs (AMD EPYC)."]}